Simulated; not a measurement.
{"formula": "ZnSnSb2", "space_group": "I-42d", "property": "phonon spectrum", "method": {"name": "harmonic phonons by finite displacements in r²SCAN+rVV10", "program": "The DFT code for the forces and phonopy 4.13 for the interpolation, with our own scripts for the force constants and sums", "known_error": "In our tests of r²SCAN on insulators without moments, the highest optical frequency at Γ, without any longitudinal shift, was typically 1.3% from the measured one (91 crystals) and the entropy at 298 K 1.2% (62), with nine in ten within about 6 and 4%, but one soft polar mode was 30% too low."}, "notes": ["The force constants are from frozen waves at 4 distinct wavevectors, on a superlattice that is at least 12 Å across.", "The band gap in r²SCAN+rVV10 is too small for Born charges, so the LO–TO splitting is left out near Γ, and the top of each band of modes may be too low. So may the highest frequency, and any gap between the bands may be too wide or not be real.", "The sums over the modes are given whether or not the crystal survives to each temperature, and leave out anharmonicity and thermal expansion.", "An instability between the calculated wavevectors could be missed, as could a weak one to a uniform strain.", "The Debye temperature is that of a Debye spectrum with the same mean frequency, and can lie far from the usual one, which rests on the sound waves.", "The dispersion's lines are in the reciprocal axes of the conventional cell, and run from Γ up to the wave that doubles the primitive cell. A point with * is interpolated, which is least sure for the lowest branches, and can make a real mode imaginary. Without the LO–TO splitting, its longitudinal modes may be too low at ζ = 0, and any interpolated point is less sure.", "Wavevectors q are in the reciprocal axes of the conventional cell.", "The values leave out spin–orbit coupling.", "The remaining notes are on the crystal's structure and ground state.", "With spin–orbit coupling a gap in r²SCAN+rVV10 is usually too narrow, so it needn't be nearer the real one than the gap without."], "caution": "Some of these results are doubtful; see the notes after them.", "structure": {"cell": {"a": 6.277, "c": 12.607}, "sites": [["Zn", "4a", 0, 0, 0], ["Sn", "4b", 0, 0, 0.5], ["Sb", "8d", 0.2234, 0.25, 0.125]], "relaxed_in": "r²SCAN+rVV10", "starting_structure": "a calculated one from the Materials Project"}, "values": {"has_imaginary_modes": false, "highest_frequency_cm-1": 205, "optical_frequencies_at_gamma_cm-1": [46, 46, 66, 69, 69, 69, 134, 134, 150, 152, 152, 170, 182, 182, 184, 188, 188, 192, 196, 196, 205], "frequencies_at_zone_boundary_cm-1": {"q = (1/2, 1/2, 0)": [36, 36, 37, 37, 47, 47, 68, 68, 111, 111, 140, 140, 170, 170, 171, 171, 185, 185, 187, 187, 191, 191, 202, 202], "q = (0, 0, 1)": [41, 41, 44, 44, 48, 48, 49, 49, 92, 92, 150, 150, 169, 169, 182, 182, 182, 182, 189, 189, 190, 190, 201, 201], "q = (1/2, 0, 1/2)": [45, 48, 54, 55, 56, 58, 71, 72, 90, 101, 125, 128, 159, 159, 178, 180, 183, 186, 186, 190, 192, 194, 196, 200]}, "dispersion_cm-1": {"(ζ, 0, 0)": {"ζ = 0": [0, 0, 0, 46, 46, 66, 69, 69, 69, 134, 134, 150, 152, 152, 170, 182, 182, 184, 188, 188, 192, 196, 196, 205], "ζ = 1/4*": [26, 31, 44, 53, 56, 56, 60, 72, 74, 126, 127, 142, 158, 160, 163, 182, 182, 184, 188, 190, 193, 194, 195, 203], "ζ = 1/2*": [45, 48, 50, 51, 60, 66, 67, 70, 88, 110, 113, 134, 154, 170, 170, 181, 183, 186, 188, 189, 193, 194, 195, 200], "ζ = 3/4*": [47, 48, 49, 52, 52, 53, 55, 58, 95, 95, 129, 142, 163, 177, 179, 181, 182, 184, 188, 189, 191, 193, 198, 199], "ζ = 1": [41, 41, 44, 44, 48, 48, 49, 49, 92, 92, 150, 150, 169, 169, 182, 182, 182, 182, 189, 189, 190, 190, 201, 201]}, "(ζ, ζ, 0)": {"ζ = 0": [0, 0, 0, 46, 46, 66, 69, 69, 69, 134, 134, 150, 152, 152, 170, 182, 182, 184, 188, 188, 192, 196, 196, 205], "ζ = 1/8*": [16, 20, 35, 47, 55, 60, 61, 71, 73, 131, 131, 145, 156, 156, 166, 182, 183, 183, 188, 189, 193, 195, 195, 204], "ζ = 1/4*": [30, 40, 47, 50, 51, 61, 64, 70, 71, 130, 131, 136, 158, 162, 164, 182, 183, 184, 187, 191, 192, 193, 196, 203], "ζ = 3/8*": [38, 40, 42, 48, 49, 50, 57, 72, 92, 126, 137, 137, 160, 168, 169, 180, 184, 185, 185, 190, 191, 191, 200, 203], "ζ = 1/2": [36, 36, 37, 37, 47, 47, 68, 68, 111, 111, 140, 140, 170, 170, 171, 171, 185, 185, 187, 187, 191, 191, 202, 202]}, "(0, 0, ζ)": {"ζ = 0": [0, 0, 0, 46, 46, 66, 69, 69, 69, 134, 134, 150, 152, 152, 170, 182, 182, 184, 188, 188, 192, 196, 196, 205], "ζ = 1/4*": [12, 12, 24, 47, 47, 64, 65, 66, 66, 136, 137, 143, 155, 155, 175, 182, 182, 184, 188, 188, 192, 195, 195, 205], "ζ = 1/2*": [24, 24, 47, 47, 47, 57, 59, 59, 59, 129, 141, 143, 161, 161, 181, 182, 182, 183, 189, 189, 193, 193, 193, 205], "ζ = 3/4*": [35, 35, 45, 45, 50, 52, 53, 53, 71, 111, 147, 148, 167, 167, 182, 182, 182, 183, 189, 189, 191, 191, 197, 204], "ζ = 1": [41, 41, 44, 44, 48, 48, 49, 49, 92, 92, 150, 150, 169, 169, 182, 182, 182, 182, 189, 189, 190, 190, 201, 201]}}, "density_of_states": {"bin_width_cm-1": 20, "percent_of_modes": [0, 4, 21, 9, 2, 4, 9, 3, 12, 32, 4]}, "mean_frequency_cm-1": 129, "mean_frequency_by_element_cm-1": {"Zn": 143, "Sn": 127, "Sb": 123}, "debye_temperature_of_the_mean_frequency_K": 247, "widest_gap_cm-1": 0, "zero_point_energy_meV_per_atom": 23.9, "vibrational_free_energy_meV_per_atom": {"50 K": 23, "100 K": 16, "200 K": -10, "298 K": -47, "600 K": -206, "1000 K": -476}, "vibrational_entropy_J_per_K_mol_atoms": {"50 K": 7.2, "100 K": 17.2, "200 K": 31.8, "298 K": 41.2, "600 K": 58.3, "1000 K": 70.9}, "isochoric_heat_capacity_J_per_K_mol_atoms": {"50 K": 10.5, "100 K": 18.4, "200 K": 22.9, "298 K": 24.0, "600 K": 24.7, "1000 K": 24.9}, "isochoric_specific_heat_at_298_K_J_per_g_K": 0.224, "mean_on_site_force_constant_N_per_m": {"Zn": 92, "Sn": 139, "Sb": 134}, "rms_displacement_along_one_axis_at_298_K_Å": {"Zn": 0.126, "Sn": 0.112, "Sb": 0.11}, "rms_displacement_along_one_axis_at_0_K_Å": {"Zn": 0.05, "Sn": 0.04, "Sb": 0.04}, "rms_displacement_by_axis_at_298_K_Å": {"Zn": {"c": 0.125, "perpendicular to c": 0.127}, "Sn": {"c": 0.111, "perpendicular to c": 0.112}, "Sb": {"c": 0.11, "perpendicular to c": 0.11}}}, "measured": ["Measured: Debye temperature 243 K (polycrystal, from elastic constants, from pulse-echo speeds of sound extrapolated to zero porosity)."], "ground_state": {"method": "r²SCAN+rVV10", "program": "dft", "energy_above_hull_meV_per_atom": 0, "magnetic_order": "none"}, "notes_on_the_results": {"notes": ["With so small a gap the electrons are smeared by 0.15 eV, as a metal's are, which can put some of them across it.", "The zone's boundary is listed only where a wave doubles the cell. The softest mode there has 55% of its kinetic energy on Sb, 29% on Sn and 16% on Zn.", "The spectrum has no gap wider than 6 cm⁻¹.", "The remaining notes are on the crystal's structure and ground state.", "In r²SCAN+rVV10, a gap as narrow as this crystal's is often half the real one, or less."]}, "run_times": {"this_property": ["r²SCAN+rVV10 single point (8 atoms, 8×8×8 k-mesh): 35 s on 4 vCPUs (AMD EPYC).", "r²SCAN+rVV10 single point, 31 runs: from 24 s (8 atoms, 8×8×8 k-mesh) to 1.8 min (16 atoms, 256 k-points) on 16 vCPUs (AMD EPYC), summing to 31 min.", "phonopy, phonon spectrum and thermal properties from given force constants (8 atoms): 2 s on 4 vCPUs (AMD EPYC).", "phonopy, phonon density of states from given force constants (8 atoms): 1 s on 4 vCPUs (AMD EPYC).", "phonopy, phonon dispersion from given force constants (8 atoms): 1 s on 4 vCPUs (AMD EPYC).", "Together these used 8.4 vCPU-hours."]}}